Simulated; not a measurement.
{"title": "The residual resistivity of amorphous Ti45Si30N25", "composition, at.%": {"Ti": 45.0, "Si": 30.0, "N": 25.0}, "series": ["The residual resistivity of amorphous Ti–Si–N with Ti:Si about 3:2", "The residual resistivity of amorphous Ti–Si–N with about 25 at.% N"], "method": "The Kubo–Greenwood formula, summed by our own script on the levels and velocities of plane-wave PAW DFT in VASP 6.6.1, in r²SCAN, PBEsol and LDA, all on structures that PBEsol relaxed at 520 eV on 2×2×2 k-points. Each method has one self-consistent run on each cell, on 8 other inequivalent k-points, at 400 eV, with a Gaussian smearing of 0.1 eV and the PBE PAW datasets N, Si and Ti_pv. The runs have no spin, and no moments were tried. A periodic cell conducts perfectly by itself, so each one's conductivity, as a mean over directions, was summed with an added scattering rate η of 0.1 to 0.5 eV (a Lorentzian's half width), and fitted to 1/(ρ + aη) + cη. The result is the cells' mean ρ, and the extrapolation is our own. The atoms are at rest, so it leaves out phonons, as well as grain boundaries, surfaces, spin–orbit coupling and localisation beyond the cell.", "structures found by": "Three glasses of 140 atoms in a cube were quenched on the learned potential PET-MAD-XS, which has no spin, with every mass set to 40 u. Each random packing was held at 4200 K for 4 ps, cooled to 1260 K at a fixed volume, in 20 ps, and then further at zero pressure. The learned potential PET-MAD relaxed its atoms, and PBEsol then relaxed those and its volume. That is a far faster quench than any real one, and a deposited film may be less dense, differently ordered, partly crystalline or of several phases.", "our tests": "We haven't tested the size of the glass's cell, or the speed of its quench.", "lab check": "This method missed its lab check on glasses. r²SCAN (or PBEsol, for one with moments) was off by a factor of 1.5 on average, where our limit for passing is 1.35, against the measured resistivities of 14 amorphous alloys of transition metals with Si, Al or N. It was too low for 12 of them, and sevenfold too low for the richest in Si. It also put two of Ti with Si in the wrong order, among three pairs that differ only in composition. All were of two elements, only one had N, and none had Cu, Ru, Rh, Ir, B, C, O or two transition metals.", "doubts": ["Some of these results are doubtful; see the notes after them."], "results": {"r²SCAN": {"the residual resistivity, in µΩ·cm": 222, "the same from each cell alone, µΩ·cm": [213, 225, 228], "the same from η of 0.2 to 0.6 eV, µΩ·cm": 220, "states at the Fermi level, per eV and atom": 0.44}, "PBEsol": {"the residual resistivity, in µΩ·cm": 211, "the same from each cell alone, µΩ·cm": [201, 216, 215], "the same from η of 0.2 to 0.6 eV, µΩ·cm": 209, "states at the Fermi level, per eV and atom": 0.49}, "LDA": {"the residual resistivity, in µΩ·cm": 210, "the same from each cell alone, µΩ·cm": [201, 216, 214], "the same from η of 0.2 to 0.6 eV, µΩ·cm": 208, "states at the Fermi level, per eV and atom": 0.49}}, "the methods' range, as % of their mean": 6, "each element's rough share of the states at the Fermi level within the atoms' spheres, in r²SCAN, %": {"Ti": 88, "Si": 7, "N": 5}, "the relaxed cells, in PBEsol": {"density, g/cm³": 4.27, "shortest and typical distance from an atom of the first element to the nearest of the second, Å": {"N–N": [2.4, 2.7], "N–Si": [1.73, 3.04], "N–Ti": [1.86, 1.97], "Si–Si": [2.29, 2.43], "Si–Ti": [2.36, 2.54], "Ti–Ti": [2.59, 2.8]}}, "the first cell": {"vectors, Å": [[12.208, 0.0, 0.0], [0.0, 12.208, 0.0], [0.0, 0.0, 12.208]], "atoms, Å": [["N", 11.78, 8.9, 5.74], ["N", 6.02, 2.2, 6.25], ["N", 6.97, 6.18, 11.93], ["N", 11.68, 6.36, 9.13], ["N", 2.92, 6.96, 8.68], ["N", 9.36, 0.87, 2.85], ["N", 10.07, 2.18, 9.93], ["N", 4.54, 7.55, 5.22], ["N", 4.02, 1.35, 0.39], ["N", 10.98, 6.69, 11.88], ["N", 1.15, 8.24, 10.35], ["N", 2.09, 11.99, 1.67], ["N", 7.12, 11.81, 2.25], ["N", 0.95, 5.9, 0.78], ["N", 11.14, 9.65, 11.58], ["N", 12.03, 11.45, 2.51], ["N", 12.19, 1.4, 5.25], ["N", 8.08, 3.15, 4.32], ["N", 0.86, 8.87, 1.09], ["N", 1.63, 10.4, 4.35], ["N", 9.16, 10.3, 1.48], ["N", 2.97, 6.43, 11.25], ["N", 7.95, 8.27, 0.6], ["N", 10.33, 11.34, 4.71], ["N", 11.05, 8.69, 2.87], ["N", 0.93, 11.75, 11.43], ["N", 3.35, 9.22, 6.97], ["N", 6.74, 5.54, 4.03], ["N", 8.92, 4.93, 10.57], ["N", 8.7, 2.34, 0.4], ["N", 4.29, 4.14, 11.42], ["N", 5.34, 7.01, 10.09], ["N", 2.53, 1.37, 4.32], ["N", 10.66, 0.25, 0.25], ["N", 6.28, 10.17, 7.53], ["Si", 10.37, 9.81, 8.7], ["Si", 3.21, 2.07, 8.21], ["Si", 9.07, 5.57, 1.96], ["Si", 11.01, 4.94, 3.24], ["Si", 7.19, 11.3, 11.18], ["Si", 5.98, 5.69, 7.55], ["Si", 1.86, 7.39, 3.43], ["Si", 2.91, 10.77, 9.96], ["Si", 11.7, 2.74, 9.39], ["Si", 0.76, 2.82, 11.68], ["Si", 5.42, 1.94, 3.31], ["Si", 8.78, 7.78, 5.05], ["Si", 10.33, 3.41, 7.13], ["Si", 7.24, 1.01, 9.06], ["Si", 8.11, 4.83, 7.27], ["Si", 11.83, 0.12, 8.55], ["Si", 3.86, 11.86, 6.15], ["Si", 0.71, 5.66, 5.06], ["Si", 1.85, 4.01, 6.32], ["Si", 7.39, 10.89, 5.39], ["Si", 9.6, 0.58, 9.21], ["Si", 10.25, 5.85, 6.4], ["Si", 3.88, 3.76, 3.44], ["Si", 8.68, 8.06, 9.46], ["Si", 4.76, 8.33, 0.78], ["Si", 1.79, 3.69, 9.44], ["Si", 5.0, 10.33, 11.41], ["Si", 4.26, 10.49, 1.74], ["Si", 4.03, 4.56, 7.03], ["Si", 4.64, 0.45, 9.37], ["Si", 1.81, 6.5, 7.17], ["Si", 3.42, 10.53, 4.2], ["Si", 4.17, 5.85, 2.23], ["Si", 11.82, 2.9, 2.06], ["Si", 2.08, 2.96, 1.67], ["Si", 0.04, 10.31, 6.99], ["Si", 6.92, 8.97, 3.74], ["Si", 2.05, 11.86, 7.82], ["Si", 5.94, 3.48, 10.67], ["Si", 8.56, 0.04, 7.0], ["Si", 7.42, 8.81, 6.88], ["Si", 7.09, 2.21, 1.15], ["Ti", 4.75, 3.09, 0.96], ["Ti", 0.02, 4.82, 7.93], ["Ti", 6.59, 8.17, 11.15], ["Ti", 11.22, 11.5, 10.86], ["Ti", 1.8, 8.71, 5.61], ["Ti", 0.44, 0.49, 0.91], ["Ti", 11.31, 7.94, 10.37], ["Ti", 1.7, 10.22, 2.31], ["Ti", 0.77, 1.97, 7.22], ["Ti", 11.22, 7.45, 4.42], ["Ti", 9.29, 2.93, 2.42], ["Ti", 6.06, 0.32, 6.95], ["Ti", 11.16, 10.1, 1.38], ["Ti", 6.8, 6.86, 1.69], ["Ti", 3.89, 2.2, 5.68], ["Ti", 2.28, 7.39, 0.8], ["Ti", 5.66, 0.2, 0.77], ["Ti", 6.82, 4.07, 2.79], ["Ti", 3.38, 5.91, 4.9], ["Ti", 8.72, 5.07, 4.56], ["Ti", 4.47, 10.35, 8.17], ["Ti", 9.02, 6.77, 11.84], ["Ti", 1.42, 0.89, 10.03], ["Ti", 1.54, 12.19, 5.28], ["Ti", 3.68, 2.31, 10.8], ["Ti", 9.75, 9.95, 6.13], ["Ti", 4.16, 7.39, 7.21], ["Ti", 10.47, 2.11, 11.92], ["Ti", 8.82, 11.09, 3.31], ["Ti", 5.72, 2.99, 8.16], ["Ti", 6.1, 4.03, 5.37], ["Ti", 6.42, 6.91, 5.3], ["Ti", 7.02, 5.76, 9.89], ["Ti", 1.93, 8.94, 8.46], ["Ti", 4.37, 8.28, 3.33], ["Ti", 8.08, 2.45, 6.33], ["Ti", 7.91, 4.35, 0.06], ["Ti", 0.97, 9.7, 11.54], ["Ti", 1.15, 2.65, 4.24], ["Ti", 2.99, 11.94, 12.14], ["Ti", 6.94, 9.91, 1.36], ["Ti", 10.9, 0.31, 6.25], ["Ti", 2.4, 4.72, 12.08], ["Ti", 11.76, 7.35, 1.41], ["Ti", 8.74, 0.17, 0.97], ["Ti", 3.28, 0.95, 2.55], ["Ti", 7.77, 10.51, 8.82], ["Ti", 11.51, 4.91, 0.31], ["Ti", 5.74, 11.5, 3.61], ["Ti", 4.11, 5.37, 9.6], ["Ti", 11.81, 10.16, 4.13], ["Ti", 7.7, 1.26, 3.82], ["Ti", 9.11, 8.31, 2.35], ["Ti", 11.15, 0.65, 3.55], ["Ti", 5.11, 9.5, 5.78], ["Ti", 3.7, 8.07, 10.48], ["Ti", 1.39, 6.38, 9.8], ["Ti", 9.1, 9.56, 11.73], ["Ti", 1.24, 5.12, 2.57], ["Ti", 11.7, 7.7, 7.39], ["Ti", 9.8, 5.77, 9.04], ["Ti", 8.52, 3.29, 9.41], ["Ti", 5.0, 5.93, 11.98]]}, "notes_on_the_results": {"doubts": ["Its Si atoms have on average 0.1 N within 2.2 Å. So fast a quench keeps much of the melt's chemical order, and a real film may have more such bonds, and another resistivity."]}, "run_times": ["melting and quenching, on the learned potential PET-MAD-XS, 3 runs (140 atoms): 1,226 to 1,277 s each on 4 vCPUs (AMD EPYC).", "relaxations with the learned potential PET-MAD, and not DFT, 3 runs (140 atoms): 28 to 51 s each on 4 vCPUs (AMD EPYC, Intel Xeon).", "PBEsol relaxation, in VASP, 6 runs (140 atoms): 327 to 2,735 s each on 32 vCPUs (AMD EPYC).", "r²SCAN single point with optical matrix elements, in VASP, 3 runs (140 atoms): 1,107 to 1,210 s each on 32 vCPUs (AMD EPYC, Intel Xeon).", "PBEsol single point with optical matrix elements, in VASP, 3 runs (140 atoms): 875 to 936 s each on 32 vCPUs (AMD EPYC).", "LDA single point with optical matrix elements, in VASP, 3 runs (140 atoms): 790 to 888 s each on 32 vCPUs (AMD EPYC)."]}